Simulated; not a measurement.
{"formula": "BaEr2Se4", "space_group": "Pnma", "property": "electronic permittivity and Born charges", "method": {"name": "HSE06 perturbation theory, with the ions held, on the structure from r²SCAN+rVV10", "program": "our DFT code", "known_error": "In our tests of HSE06 on 19 crystals without moments, the electronic permittivity was typically 2% from the measured one, and at worst 35% too low, but no tested crystal had 4f in the core."}, "notes": ["The structure's stability wasn't tested in HSE06.", "The remaining notes are on the crystal's structure and ground state.", "Er is calculated as trivalent, with its 4f electrons held in the core, so their moment and levels are left out. Its PAW file is pslibrary's, regenerated with an added f projector that was set by agreement with VASP.", "The gap in r²SCAN+rVV10 is typically 20 to 30% too narrow, by our tests."], "caution": "Some of these results are doubtful; see the notes after them.", "values": {"electronic_permittivity": null, "refractive_index": null, "principal_refractive_indices": null, "birefringence": null, "reflectance_below_the_gap": null, "electronic_polarisability_Å3_per_formula_unit": null, "electronic_permittivity_tensor": null, "born_charges_e": null}, "structure": {"cell": {"a": 12.664, "b": 4.136, "c": 14.964}, "sites": [["Ba", "4c", 0.2403, 0.25, 0.1653], ["Er", "4c", 0.0633, 0.25, 0.3914], ["Er", "4c", 0.0796, 0.25, 0.9006], ["Se", "4c", 0.0855, 0.25, 0.5766], ["Se", "4c", 0.294, 0.25, 0.8398], ["Se", "4c", 0.3749, 0.25, 0.5252], ["Se", "4c", 0.4754, 0.25, 0.2832]], "relaxed_in": "r²SCAN+rVV10", "starting_structure": "a measured one from the Crystallography Open Database"}, "ground_state": {"method": "r²SCAN+rVV10", "program": "our DFT code", "energy_above_hull_meV_per_atom": 0, "magnetic_order_without_4f_moments": "none"}, "notes_on_the_results": {"notes": ["The numbers that follow are only as calculated, and are too unsure to count as results. The response to a field didn't converge with the k-points of our usual mesh, and a run on a finer one gave no result.", "Electronic permittivity ε∞, with the ions held: 5.69 along a, 5.97 along b and 5.88 along c, with a mean of 5.84. Well below the gap and above the vibrations, the mean gives a refractive index of 2.417, and the birefringence is 0.058.", "Born charges in e, as means over directions, with their range over an element's sites: Ba +2.72, Er +3.73 to +3.83, Se −2.61 to −2.52."]}, "run_times": {"this_property": ["Our DFT code, HSE06 single point (28 atoms, 6 k-points): 2.6 min on 16 vCPUs (AMD EPYC).", "Our DFT code, HSE06 DFPT permittivity and Born charges with their ground state (28 atoms, 6 k-points): 40 min on 32 vCPUs (Intel Xeon).", "Our DFT code, r²SCAN DFPT permittivity and Born charges with their ground state, 2 runs (28 atoms): 5.2 min (6 k-points) and 32 min (24 k-points, 128-point k-mesh for the field's response in a reduced basis) on 16 vCPUs (Intel Xeon).", "Our DFT code, HSE06 DFPT permittivity and Born charges with their ground state, unfinished (28 atoms, 24 k-points): 10 h on 32 vCPUs (Intel Xeon).", "Together these used 352 vCPU-hours."]}}